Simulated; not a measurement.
{"formula": "C6H4AgN5", "space_group": "P-1", "property": "spin–orbit splittings at the band edges", "method": {"name": "r²SCAN with spin–orbit coupling", "program": "dft", "known_error": "In our tests on 11 semiconductors with no atom heavier than tellurium, r²SCAN's split-off energies were typically 5% under the measured ones (in Carrier and Wei, arXiv:cond-mat/0403409), while its gaps are usually too narrow, and its spin splittings have had only one test against measurement (Sakano et al., arXiv:1205.3005)."}, "notes": ["The bands, and so the gap, were made self-consistent with spin–orbit coupling, with no atom moved.", "The crystal has an inversion, which with time reversal keeps every level twofold, so no band's spins are split.", "Coordinates of k are in the reciprocal axes of the conventional cell.", "The remaining notes are on the crystal's structure and ground state.", "The gap in r²SCAN+rVV10 is typically 20 to 30% too narrow, by our tests."], "structure": {"cell": {"a": 6.23, "b": 7.463, "c": 7.937, "alpha": 77.89, "beta": 77.11, "gamma": 67.68}, "sites": [["Ag", "2i", 0.2204, 0.1534, 0.4001], ["C", "2i", 0.008, 0.2815, 0.9505], ["C", "2i", 0.1168, 0.5667, 0.1659], ["C", "2i", 0.12, 0.8022, 0.8978], ["C", "2i", 0.2237, 0.4579, 0.6633], ["C", "2i", 0.2516, 0.2236, 0.9207], ["C", "2i", 0.3616, 0.3111, 0.7734], ["N", "2i", 0.0123, 0.478, 0.3046], ["N", "2i", 0.0296, 0.9153, 0.7568], ["N", "2i", 0.2118, 0.9505, 0.6499], ["N", "2i", 0.3501, 0.7689, 0.8798], ["N", "2i", 0.4024, 0.8628, 0.724], ["H", "2i", 0.3074, 0.5098, 0.1412], ["H", "2i", 0.301, 0.5317, 0.547], ["H", "2i", 0.3521, 0.1131, 1.013], ["H", "2i", 0.4483, 0.7342, 0.2543]], "relaxed_in": "r²SCAN+rVV10", "starting_structure": "a measured one from the Crystallography Open Database"}, "values": {"r²SCAN_gap_without_the_coupling_eV": 2.89, "r²SCAN_gap_with_the_coupling_eV": 2.86, "valence_top_at": "near k = (0.48, 0.27, 0.38)", "conduction_bottom_at": "near k = (−0.25, 0.04, 0.42)", "valence_spin_splitting_meV": 0, "valence_spin_splitting_coefficient_α_eV_Å": 0, "conduction_spin_splitting_meV": 0, "conduction_spin_splitting_coefficient_α_eV_Å": 0}, "ground_state": {"method": "r²SCAN+rVV10", "program": "dft", "energy_above_hull_meV_per_atom": 303, "magnetic_order": "none"}, "notes_on_the_results": {"notes": ["Without the coupling, neither edge is a threefold level that lies clear of the other bands, so no split-off energy is given.", "The remaining notes are on the crystal's structure and ground state.", "Its volume ends 7% smaller than in the measured structure from which it began. The calculation leaves out thermal and zero-point expansion."]}, "run_times": {"this_property": ["r²SCAN single point, 2 runs (32 atoms): 6 s (36 k-points) and 12 s (120 k-points) on 16 vCPUs (AMD EPYC).", "r²SCAN single point with band energies, 3 runs (32 atoms, 36 k-points): from 9 s (bands at 45 k-points) to 16 s (bands at 129 k-points) on 16 vCPUs (AMD EPYC), summing to 34 s.", "r²SCAN+SOC single point with band energies (32 atoms, 36 k-points, with a search for the band edges over many further k-points): 19 s on 16 vCPUs (AMD EPYC).", "Together these used 19 vCPU-minutes."]}}